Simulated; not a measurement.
{"formula": "FeAl", "space_group": "Pm-3m", "property": "relaxed structure and ground state", "method": {"name": "PBE", "program": "dft", "in_general": "The crystal is relaxed with density functional theory in a plane-wave PAW code, using PBE, a GGA functional, with spin. DFT starts from a learned potential's guess (PET-MAD or PET-OMat) where that lies near the starting structure, and from the starting structure too where the guess goes far. A few collinear magnetic orders are tried wherever a moment survives, and the relaxation keeps the starting symmetry unless such an order lowers it. All this is at 0 K, for perfectly ordered crystals, without zero-point energy, spin–orbit coupling, a Hubbard U or long-range dispersion forces."}, "caution": "Some of these results are doubtful; see the notes after them.", "structure": {"cell": {"a": 2.875}, "sites": [["Fe", "1a", 0, 0, 0], ["Al", "1b", 0.5, 0.5, 0.5]], "relaxed_in": "PBE", "starting_structure": "a measured one from the Crystallography Open Database", "before_relaxation": {"space_group": "Pm-3m", "cell": {"a": 2.91}, "sites": [["Fe", "1a", 0, 0, 0], ["Al", "1b", 0.5, 0.5, 0.5]]}}, "values": {"volume_Å3_per_atom": 11.88, "density_g_per_cm3": 5.79, "formation_energy_eV_per_atom": -0.318, "band_gap_eV": 0.0, "magnetic_order": "ferromagnetic", "net_spin_moment_μB_per_formula_unit": 0.7, "largest_atomic_spin_moment_μB": 0.73}, "measured": ["Measured at an unlisted temperature: a = 2.910 Å (Makhlouf et al., Journal of Magnetism and Magnetic Materials 135, 257, 1994; COD 1541193). The relaxed volume is 3.6% smaller."], "notes_on_the_results": {"notes": ["Relaxed FeAl: space group Pm-3m, 2 atoms in the primitive cell, 11.88 Å³ per atom, 5.79 g/cm³", "Neighbours: Fe has 8 Al at 2.49 Å and 6 Fe at 2.87 Å. Al has 8 Fe at 2.49 Å and 6 Al at 2.87 Å.", "Formation energy: −0.318 eV per atom, from ferromagnetic bcc Fe (space group Im-3m) and fcc Al (space group Fm-3m).", "Magnetism: undecided, since the lowest states are too close to rank with confidence. One has opposed spins and no net moment, and the results here are for another, which is ferromagnetic, with a net moment of 0.70 μB per formula unit (μ₀M = 0.341 T). The moments within atomic spheres, whose radii are about 0.4 of each atom's shortest bond and so grow with it, are Fe 0.73 μB.", "This is the lowest state found from 11 collinear starts. On the structure relaxed from parallel spins, rougher runs with fewer k-points give the states these energies in meV per Fe, by the share of Fe–Fe pairs that are opposed: parallel, 0; 1/6 at 2.87 Å, +7.1; 1/3 at 2.87 Å, +19.4; half at 2.87 Å, +25. With each relaxed and with the full k-points, the best other state (2/3 at 2.87 Å) lies 2.1 meV per Fe higher. The list leaves out further states, from +29 up.", "Band gap (PBE): none, so it is a metal. The density of states at the Fermi level, averaged over about 0.1 eV, is 1.08 per eV per atom. Its spin polarisation is 76%, in favour of the minority spin."]}, "run_times": {"this_calculation": ["PBE single point, 15 runs: from 1 s (2 atoms, 2,916 k-points, light settings) to 18 s (8 atoms, 2,048 k-points, spin-polarised) on 4 vCPUs (AMD EPYC), summing to 88 s.", "PBE relaxation, 7 runs (spin-polarised): from 10 s (4 atoms, 784 k-points, 4 steps) to 24 s (8 atoms, 392 k-points, 5 steps) on 4 vCPUs (AMD EPYC), summing to 1.8 min.", "PBE relaxation, 2 runs (4 atoms, 4,114 k-points, spin-polarised, 4 steps): 6 to 7 s each on 16 vCPUs (AMD EPYC).", "PBE single point with band energies (2 atoms, 8,192 k-points, bands at 288 k-points, spin-polarised): 4 s on 4 vCPUs (AMD EPYC).", "Together these used 17 vCPU-minutes."]}}